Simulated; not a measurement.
{"formula": "Na3Fe(CO3)(PO4)", "space_group": "P2_1/m", "property": "band gap", "method": {"name": "HSE06, without phonons or spin–orbit coupling", "program": "dft", "known_error": "In our tests on 44 magnetic insulators of 3d metals, HSE06 missed the measured gap, mostly an edge of absorption, by 0.7 eV on average, and was usually too wide."}, "notes": ["Whether the gap is direct is judged in the zone of the magnetic cell, which is twice as large as the crystal's primitive cell and folds its bands.", "Excitations within a partly filled d shell can absorb light far below this gap.", "The remaining notes are on the crystal's structure and ground state.", "r²SCAN+U can choose the wrong magnetic order, or give one to a crystal that really has none."], "structure": {"cell": {"a": 5.137, "b": 6.559, "c": 8.983, "beta": 89.43}, "sites": [["Na", "2e", 0.2337, 0.25, 0.4179], ["Na", "4f", 0.2499, 0.5007, 0.7626], ["Fe", "2e", 0.7803, 0.25, 0.853], ["C", "2e", 0.7266, 0.25, 0.5585], ["P", "2e", 0.3001, 0.25, 0.0874], ["O", "2e", 0.1659, 0.25, 0.9361], ["O", "2e", 0.5172, 0.25, 0.6388], ["O", "2e", 0.5987, 0.25, 0.0644], ["O", "2e", 0.7144, 0.25, 0.4159], ["O", "2e", 0.9499, 0.25, 0.6234], ["O", "4f", 0.222, 0.0621, 0.1825]], "relaxed_in": "r²SCAN+U (U = 2.5 eV on Fe)", "starting_structure": "a measured one from the Crystallography Open Database"}, "values": {"band_gap_eV": 4.04, "gap_type": "direct", "least_direct_gap_eV": 4.04, "sizes_of_the_largest_moments_within_atomic_spheres_μB": {"Fe": 3.47}}, "ground_state": {"method": "r²SCAN+U", "program": "dft", "energy_above_hull_meV_per_atom": 0, "band_gap_eV": 3.48, "magnetic_order": "antiferromagnetic"}, "run_times": {"this_property": ["HSE06 single point with band energies (52 atoms, 12 k-points, bands at 5 k-points, spin-polarised): 1.8 min on 32 vCPUs (AMD EPYC)."]}}